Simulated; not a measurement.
{"property": "hyperfine couplings of a paramagnetic defect, as ESR and ENDOR would see them", "host": "cubic BN", "formula": "BN", "defect": "Be on a site of B next to Be on a site of B", "symbol": "Be_B–Be_B", "charge": -1, "spin_S": "1/2", "method": "Every coupling is calculated by DFT, and not measured, in the plane-wave PAW program VASP 6.6.1 (a patched build), with the tensors as in Szász, Hornos, Marsman and Gali (Phys. Rev. B 88, 075202). Each is under its method's name: the screened hybrid HSE06; DD-PBE0, an unscreened hybrid with a share of 1/ε∞ = 0.224 of exact exchange (with ε∞ from r²SCAN in our DFT code); the meta-GGA r²SCAN; or the GGA PBEsol. With less exact exchange a trapped carrier tends to spread further. The cell has 216 sites, on r²SCAN's lattice from our DFT code, with the Γ point alone, a cutoff of 400 eV and the PAW files B, Be_sv and N. The starting structure and the spin came from an earlier search over sites, shapes and spins, in r²SCAN and HSE06 in our DFT code. HSE06 relaxed it at that spin, aiming at forces under 0.05 eV/Å. Each method was then made self-consistent at that one structure and spin, from HSE06's orbitals. The contact term includes VASP's perturbative term for the core's polarisation at B and N, which VASP finds with a GGA's potential in every method. The calculation is scalar-relativistic, with no spin–orbit coupling, and so has no g shift and no orbital term. It has no vibrations either. Nuclear spins, moments and abundances are from EasySpin's table, after Stone (IAEA INDC(NDS)-0658 and 0650).", "lab_check": "For nuclei other than transition-metal guests' own, the method passed its check against 73 measured couplings of 45 centres: HSE06's median error in a coupling's size was 7%, with 65 within 30%. DD-PBE0's was 7%, r²SCAN's 10% and PBEsol's 19%. HSE06's median error in 16 measured quadrupole couplings' sizes was 8%, and 58 of 71 centres had the point group of their source's model. Signs weren't checked, and many of the measured values were read from abstracts or from others' tables. Another 8 measured centres have no finished calculation.", "known_error": "In tests in HSE06 on a few centres, the largest coupling of the atom with the most spin changed by up to 7% in a cell twice as large (5 centres, in SiC, AlN, Si₃N₄ and HfO₂), by up to 3% with a higher cutoff and finer grids (9 centres), and by under 1% when relaxed further (10). In the first two of those tests, weaker couplings changed by up to 11% and 6%. All of those were at the Γ point. For five more centres in smaller cells of InGaZnO₄, In₂O₃ and ZnO, three of them at a mean-value point, the higher cutoff and finer grids changed none by over 4%. In narrower gaps the spin reaches further, and the errors are larger: for Se⁺ in Si, in PBEsol, 512 sites on a mesh changed the nearest Si's coupling by about 20%, and a weaker one by over a factor of two. Each PAW file was tested on a few small radicals or free ions, against all-electron X2C in PySCF in the same functional, with the coupling's operator by our own code. Each isotope below has VASP's error in a for the worst test with s-like spin, and for the worst with pure p or d spin, whose a comes from polarisation alone, where there was such a test. Those errors are percentages of the all-electron HSE06 value, and a positive one lies on the side away from zero. With p or d spin, much of r²SCAN's and PBEsol's difference from HSE06 in a is this error in the core's treatment, so b and the atoms' spins compare the functionals more fairly. The field gradients weren't tested in that way. Quadrupole couplings of B, Zn, Ga, Ge and In may be somewhat off. Searching 61 defects again, with three times the random moves, found a lower state at 7 of their 183 stable charges (4%).", "definitions": "Couplings are for H = S·A·I, with the state's whole spin S, and include the sign of the isotope's magnetic moment. The isotropic part a is the contact term. The axial part b is half of the dipolar principal value of largest size, so an axial tensor has a + 2b along its axis and a − b across it. At g = 2, 28.0 MHz splits a line by 1 mT. Vzz is the electric field gradient's principal value of largest size, and η is |Vxx − Vyy|/|Vzz|. In the methods other than HSE06, b and Vzz are from the principal values whose axes lie nearest to HSE06's. An atom's spin is the net spin, in electrons, of all the space that is nearer to it than to any other atom, so a vacancy's is shared among its neighbours. The parts by angular momentum are those within its PAW sphere, which misses much of a diffuse orbital and can take in some of a neighbour's. Places are in Å from the defect's middle. They and the axes are in the Cartesian frame of the primitive cell below. A small v is a vacancy.", "notes": ["The quadrupole coupling of Be may be somewhat too large, through its PAW file.", "In r²SCAN the a of Be is a little rough. "], "structure_in_HSE06": {"in_words": "One Be lies on a 4-fold site of B, with 4 N at 1.63 to 1.69 Å. One Be lies on a 4-fold site of B, with 4 N at 1.63 to 1.70 Å. Those two atoms are 2.53 Å apart.", "atoms_as_element_x_y_z_spin": ["Be -0.90 0.90 0.00 0.03", "Be 0.90 -0.90 0.00 0.03", "N -0.06 -1.85 0.90 0.01", "N -1.86 -0.06 0.90 0.01", "N 0.06 1.86 0.90 0.01", "N 1.85 0.06 0.90 0.01", "N 1.84 -1.84 -1.03 0.11", "N -1.84 1.84 -1.03 0.11", "N 0.00 0.00 -1.13 0.42"]}, "spin_on_all_atoms_by_element": {"HSE06": {"B": -0.01, "Be": 0.05, "N": 0.96}, "DD-PBE0": {"B": -0.01, "Be": 0.05, "N": 0.96}, "r²SCAN": {"B": -0.02, "Be": 0.04, "N": 0.98}, "PBEsol": {"B": 0.03, "Be": 0.05, "N": 0.92}}, "isotopes": {"⁹Be": {"I": "3/2", "γ/2π_MHz/T": -5.983, "Q_barn": 0.0529, "natural_abundance_percent": 100.0, "tests_on_radicals": {"with s-like spin": {"all_electron_a_in_HSE06_MHz": -180, "VASP's_error_percent": {"HSE06": 0, "r²SCAN": -8, "PBEsol": 1}}, "VASP's_error_in_b_in_HSE06_percent": -4}}, "¹⁴N": {"I": "1", "γ/2π_MHz/T": 3.078, "Q_barn": 0.02044, "natural_abundance_percent": 99.632, "tests_on_radicals": {"with s-like spin": {"all_electron_a_in_HSE06_MHz": 127, "VASP's_error_percent": {"HSE06": 2, "r²SCAN": 13, "PBEsol": 5}}, "with pure p spin": {"all_electron_a_in_HSE06_MHz": 26.2, "VASP's_error_percent": {"HSE06": 6, "r²SCAN": 67, "PBEsol": 22}}, "VASP's_error_in_b_in_HSE06_percent": 3}}, "¹¹B": {"I": "3/2", "γ/2π_MHz/T": 13.663, "Q_barn": 0.04059, "natural_abundance_percent": 80.1, "tests_on_radicals": {"with s-like spin": {"all_electron_a_in_HSE06_MHz": 375, "VASP's_error_percent": {"HSE06": 1, "r²SCAN": 2, "PBEsol": 4}}, "with pure p spin": {"all_electron_a_in_HSE06_MHz": -22.0, "VASP's_error_percent": {"HSE06": 99, "r²SCAN": -81, "PBEsol": 5}}, "VASP's_error_in_b_in_HSE06_percent": 2}}}, "about_the_shells": "No symmetry was imposed on the runs. The approximate point group has those of the crystal's operations that keep the nearby atoms within 0.07 Å (0.2 Å in a flexible network, if its bonds match), and the main spins and their couplings within 15%, in HSE06 or on a mesh if one was run. Spins and tensors are averaged over it, since the supercell and its k-point often have less symmetry than the defect. Where they split like nuclei by more than that, the group found is too low. A shell is the nuclei of one element that lie about as far from the defect's middle and whose principal values match within about 5% of the largest, by symmetry or by chance. Its values are their mean, and its place, neighbours and axis are those of one of them. Only the defect's own atoms, those with the most spin and the most strongly coupled are given, and none that lies nearly as close to the defect's image in the next cell. The values are for one frozen structure, whose spin can be gathered on fewer atoms than ESR finds. A real centre that hops or tunnels between like distortions shows their average, and one on another of the host's sites may differ.", "approximate_point_group": "C2v", "shells": [{"nucleus": "⁹Be", "count": 2, "role": "the defect's own", "place_Å": "-0.90 0.90 0.00", "from_the_nearest_atom_with_the_most_spin_Å": 1.69, "neighbours": "4 N at 1.63 to 1.69 Å", "spin_on_each_atom": {"HSE06": 0.026, "DD-PBE0": 0.026, "r²SCAN": 0.02, "PBEsol": 0.023}, "spin_in_its_sphere_in_HSE06": {"s": -0.002, "p": 0.021}, "isotropic_a_MHz": {"HSE06": 3.31, "DD-PBE0": 3.2, "r²SCAN": 3.29, "PBEsol": 1.46}, "axial_b_MHz": {"HSE06": -1.63, "DD-PBE0": -1.59, "r²SCAN": -1.2, "PBEsol": -1.04}, "principal_values_in_HSE06_MHz": [5.46, 4.42, 0.05], "axis_of_b_in_HSE06": "0.59 -0.59 -0.54", "quadrupole_coupling_eQVzz/h_MHz": {"HSE06": 0.77, "DD-PBE0": 0.76, "r²SCAN": 0.64, "PBEsol": 0.6}, "η_in_HSE06": 0.54}, {"nucleus": "¹⁴N", "count": 1, "role": "the one with the most spin in HSE06", "place_Å": "0.00 0.00 -1.13", "neighbours": "2 B at 1.49 Å and 2 Be at 1.69 to 1.70 Å", "spin_on_each_atom": {"HSE06": 0.419, "DD-PBE0": 0.408, "r²SCAN": 0.323, "PBEsol": 0.269}, "spin_in_its_sphere_in_HSE06": {"s": 0.011, "p": 0.319}, "isotropic_a_MHz": {"HSE06": 14.3, "DD-PBE0": 13.2, "r²SCAN": 19.1, "PBEsol": 6.01}, "core's_part_of_a_in_HSE06_MHz": -23.7, "axial_b_MHz": {"HSE06": 23.9, "DD-PBE0": 23.3, "r²SCAN": 18.6, "PBEsol": 15.1}, "principal_values_in_HSE06_MHz": [62.2, -9.63, -9.6], "axis_of_b_in_HSE06": "0.71 -0.71 0.00", "quadrupole_coupling_eQVzz/h_MHz": {"HSE06": 2.75, "DD-PBE0": 2.63, "r²SCAN": 1.58, "PBEsol": 1.12}, "η_in_HSE06": 0.73}, {"nucleus": "¹⁴N", "count": 2, "place_Å": "1.84 -1.84 -1.03", "from_the_nearest_atom_with_the_most_spin_Å": 2.6, "neighbours": "3 B at 1.53 to 1.55 Å and 1 Be at 1.68 Å", "spin_on_each_atom": {"HSE06": 0.108, "DD-PBE0": 0.108, "r²SCAN": 0.102, "PBEsol": 0.094}, "spin_in_its_sphere_in_HSE06": {"s": 0.005, "p": 0.085}, "isotropic_a_MHz": {"HSE06": 9.69, "DD-PBE0": 9.32, "r²SCAN": 10.1, "PBEsol": 5.79}, "core's_part_of_a_in_HSE06_MHz": -6.39, "axial_b_MHz": {"HSE06": 6.59, "DD-PBE0": 6.58, "r²SCAN": 6.18, "PBEsol": 5.55}, "principal_values_in_HSE06_MHz": [22.9, 3.12, 3.08], "axis_of_b_in_HSE06": "0.67 -0.67 -0.30", "quadrupole_coupling_eQVzz/h_MHz": {"HSE06": -1.13, "DD-PBE0": -1.13, "r²SCAN": -1.25, "PBEsol": -1.17}, "η_in_HSE06": 0.36}, {"nucleus": "¹¹B", "count": 2, "place_Å": "-0.91 -0.91 -1.90", "from_the_nearest_atom_with_the_most_spin_Å": 1.49, "neighbours": "4 N at 1.49 to 1.58 Å", "spin_on_each_atom": {"HSE06": -0.007, "DD-PBE0": -0.007, "r²SCAN": -0.006, "PBEsol": 0.0}, "spin_in_its_sphere_in_HSE06": {"s": -0.003, "p": -0.011}, "isotropic_a_MHz": {"HSE06": -16.4, "DD-PBE0": -15.7, "r²SCAN": -15.7, "PBEsol": -8.49}, "core's_part_of_a_in_HSE06_MHz": 1.77, "axial_b_MHz": {"HSE06": 1.74, "DD-PBE0": 1.69, "r²SCAN": 1.23, "PBEsol": 1.04}, "principal_values_in_HSE06_MHz": [-18.8, -17.4, -12.9], "axis_of_b_in_HSE06": "0.59 0.59 0.55", "quadrupole_coupling_eQVzz/h_MHz": {"HSE06": -0.57, "DD-PBE0": -0.58, "r²SCAN": -0.71, "PBEsol": -0.72}, "η_in_HSE06": 0.04}, {"nucleus": "¹¹B", "count": 4, "place_Å": "-2.71 0.91 -1.87", "from_the_nearest_atom_with_the_most_spin_Å": 2.95, "neighbours": "4 N at 1.53 to 1.57 Å", "spin_on_each_atom": {"HSE06": -0.004, "DD-PBE0": -0.003, "r²SCAN": -0.003, "PBEsol": -0.001}, "spin_in_its_sphere_in_HSE06": {"s": -0.001, "p": -0.003}, "isotropic_a_MHz": {"HSE06": -5.38, "DD-PBE0": -5.29, "r²SCAN": -6.27, "PBEsol": -3.73}, "core's_part_of_a_in_HSE06_MHz": 0.52, "axial_b_MHz": {"HSE06": 0.58, "DD-PBE0": 0.57, "r²SCAN": 0.5, "PBEsol": 0.46}, "principal_values_in_HSE06_MHz": [-6.4, -5.52, -4.22], "axis_of_b_in_HSE06": "0.88 0.04 0.48", "quadrupole_coupling_eQVzz/h_MHz": {"HSE06": -0.44, "DD-PBE0": -0.44, "r²SCAN": -0.47, "PBEsol": -0.45}, "η_in_HSE06": 0.13}, {"nucleus": "¹⁴N", "count": 4, "place_Å": "-1.82 0.00 -2.79", "from_the_nearest_atom_with_the_most_spin_Å": 2.47, "neighbours": "4 B at 1.55 to 1.57 Å", "spin_on_each_atom": {"HSE06": 0.029, "DD-PBE0": 0.029, "r²SCAN": 0.028, "PBEsol": 0.025}, "spin_in_its_sphere_in_HSE06": {"s": 0.001, "p": 0.024}, "isotropic_a_MHz": {"HSE06": 2.11, "DD-PBE0": 2.02, "r²SCAN": 2.53, "PBEsol": 1.27}, "core's_part_of_a_in_HSE06_MHz": -1.87, "axial_b_MHz": {"HSE06": 1.95, "DD-PBE0": 1.94, "r²SCAN": 1.84, "PBEsol": 1.64}, "principal_values_in_HSE06_MHz": [6.01, 0.27, 0.05], "axis_of_b_in_HSE06": "0.70 -0.51 0.49", "quadrupole_coupling_eQVzz/h_MHz": {"HSE06": 0.26, "DD-PBE0": 0.26, "r²SCAN": 0.23, "PBEsol": 0.22}, "η_in_HSE06": 0.77}, {"nucleus": "¹⁴N", "count": 2, "place_Å": "3.61 -3.61 -0.97", "from_the_nearest_atom_with_the_most_spin_Å": 5.11, "neighbours": "4 B at 1.56 to 1.58 Å", "spin_on_each_atom": {"HSE06": 0.017, "DD-PBE0": 0.017, "r²SCAN": 0.02, "PBEsol": 0.019}, "spin_in_its_sphere_in_HSE06": {"s": 0.001, "p": 0.014}, "isotropic_a_MHz": {"HSE06": 1.69, "DD-PBE0": 1.65, "r²SCAN": 2.29, "PBEsol": 1.3}, "core's_part_of_a_in_HSE06_MHz": -1.08, "axial_b_MHz": {"HSE06": 1.14, "DD-PBE0": 1.15, "r²SCAN": 1.34, "PBEsol": 1.27}, "principal_values_in_HSE06_MHz": [3.96, 0.56, 0.54], "axis_of_b_in_HSE06": "0.70 -0.70 -0.16", "quadrupole_coupling_eQVzz/h_MHz": {"HSE06": 0.06, "DD-PBE0": 0.06, "r²SCAN": 0.08, "PBEsol": 0.08}}, {"nucleus": "¹¹B", "count": 2, "place_Å": "2.70 -2.70 -0.07", "from_the_nearest_atom_with_the_most_spin_Å": 3.96, "neighbours": "4 N at 1.55 to 1.58 Å", "spin_on_each_atom": {"HSE06": 0.006, "DD-PBE0": 0.006, "r²SCAN": 0.005, "PBEsol": 0.006}, "spin_in_its_sphere_in_HSE06": {"p": 0.004}, "isotropic_a_MHz": {"HSE06": -1.38, "DD-PBE0": -1.31, "r²SCAN": -2.65, "PBEsol": -0.91}, "core's_part_of_a_in_HSE06_MHz": -0.72, "axial_b_MHz": {"HSE06": 1.57, "DD-PBE0": 1.57, "r²SCAN": 1.43, "PBEsol": 1.3}, "principal_values_in_HSE06_MHz": [-3.06, -2.84, 1.77], "axis_of_b_in_HSE06": "-0.59 0.59 -0.55", "quadrupole_coupling_eQVzz/h_MHz": {"HSE06": -0.27, "DD-PBE0": -0.27, "r²SCAN": -0.32, "PBEsol": -0.31}, "η_in_HSE06": 0.76}], "agreement_between_methods": {"about": "Each is against HSE06. The overlap is 1 − Σ|s − s′|/Σ(|s| + |s′|) over all atoms, and is 1 where their spins are the same. The counts and the mean are over the shells above that have a principal value of 5 MHz or more in HSE06, and the mean is of the changes' sizes, in the principal value whose axis lies nearest to that of HSE06's largest. DD-PBE0 has nearly HSE06's share of exact exchange in this host, so their agreement is little test.", "DD-PBE0": {"overlap_of_the_atoms'_spins": 0.99, "shells_with_the_same_sign_of_a": "6 of 6", "same_strongest_shell": true, "mean_change_in_the_largest_principal_value_percent": 2}, "r²SCAN": {"overlap_of_the_atoms'_spins": 0.88, "shells_with_the_same_sign_of_a": "6 of 6", "same_strongest_shell": true, "mean_change_in_the_largest_principal_value_percent": 7}, "PBEsol": {"overlap_of_the_atoms'_spins": 0.81, "shells_with_the_same_sign_of_a": "6 of 6", "same_strongest_shell": true, "mean_change_in_the_largest_principal_value_percent": 35}}, "host_crystal": {"space_group": "F-43m", "primitive_cell_Å": ["1.8049 -1.8049 0.0000", "-1.8049 0.0000 -1.8049", "1.8049 1.8049 0.0000"], "supercell_matrix": [[-3, 0, 3], [-3, 0, -3], [-3, -6, -3]], "nearest_image_Å": 10.8}, "run_times": ["a rough start in PBEsol or PBEsol+U, an HSE06 relaxation, and the couplings in HSE06 and then in the three other methods, in VASP (216 atoms): 3,626 s on 16 vCPUs (Intel Xeon)."]}